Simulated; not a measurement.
{"formula": "MgV2Rh9", "space_group": "P4/mmm", "property": "plasma frequency and Fermi velocity", "method": {"name": "r²SCAN", "program": "The DFT code and BoltzTraP2 26.3.1", "known_error": "In our tests on 28 metals, its plasma frequencies missed the measured ones by 13% in the median and were mostly too high, most of all in the magnets Fe and FeSn, at 1.7 and 2.6 times the measured."}, "notes": ["BoltzTraP2 interpolated the bands from 1944 irreducible k-points. The sums over the Fermi surface are at 300 K, without spin–orbit coupling. The plasma frequency is Drude's, unscreened. All electrons are taken to have one mean free path λ, which isn't calculated. Correlations that make electrons heavier are left out."], "structure": {"cell": {"a": 3.796, "c": 11.416}, "sites": [["Mg", "1a", 0, 0, 0], ["V", "2g", 0, 0, 0.3291], ["Rh", "1c", 0.5, 0.5, 0], ["Rh", "2e", 0, 0.5, 0.5], ["Rh", "2h", 0.5, 0.5, 0.3379], ["Rh", "4i", 0, 0.5, 0.1763]], "relaxed_in": "r²SCAN", "starting_structure": "a calculated one from the Alexandria database"}, "values": {"plasma_frequency_eV": 4.86, "rms_fermi_velocity_1e5_m_per_s": 3.91, "resistivity_times_mean_free_path_1e-16_ohm_m2": 9.32, "lowest_plasma_frequency_eV": 4.07, "highest_plasma_frequency_eV": 5.21, "resistivity_times_mean_free_path_along_best_axis_1e-16_ohm_m2": 8.01, "resistivity_times_mean_free_path_along_worst_axis_1e-16_ohm_m2": 13.9}, "ground_state": {"method": "r²SCAN", "program": "dft", "energy_above_hull_meV_per_atom": 10, "magnetic_order": "none"}, "notes_on_the_results": {"notes": ["The plasma frequency is 5.21 eV in the ab plane and 4.07 along c, with a root mean square of 4.86. On their own k-mesh, these sums have 0.81 states per eV and atom at the Fermi level.", "The resistivity times λ is 8.01 × 10⁻¹⁶ Ω m² in the ab plane and 13.9 along c, with a harmonic mean of 9.32."]}, "run_times": {"this_property": ["r²SCAN single point with band energies (12 atoms, 288 k-points, bands at 56 k-points): 19 s on 4 vCPUs (AMD EPYC).", "r²SCAN single point with band energies, 10 runs (12 atoms, 288 k-points): from 15 s (bands at 126 k-points) to 28 s (bands at 767 k-points) on 16 vCPUs (AMD EPYC), summing to 3.8 min.", "BoltzTraP2, band interpolation and Boltzmann transport, 5 runs (12 atoms, 14 bands): from 4 s (56 irreducible k-points) to 29 s (1,944 irreducible k-points) on 4 vCPUs (AMD EPYC), summing to 54 s.", "Together these used 65 vCPU-minutes."]}}